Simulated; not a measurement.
{"formula": "SrVH2O", "space_group": "I4/mcm", "property": "magnetic ordering temperature, exchange couplings and magnons", "method": {"name": "r²SCAN fit to collinear orders' energies, with a classical Monte Carlo", "program": "The DFT code and UppASD 6.0.2", "known_error": "On insulators in our tests, it came within a quarter of the measured ordering temperature for 8 of 17, and was mostly too high."}, "notes": ["The couplings are from the energies of collinear orders, with the relaxed crystal held. 13 runs were made, in cells of up to 20 atoms. The k-meshes have 36 to 75 points.", "The magnons are from linear spin-wave theory without anisotropy.", "The Curie–Weiss temperature is much rougher than an ordering temperature, and can have the wrong sign where couplings compete.", "A coupling's neighbours are the number of such pairs that an atom of its first site has, on average.", "With the same couplings, quantum spins S would have mean-field and Curie–Weiss temperatures (S + 1)/S times as large as these classical ones.", "The remaining notes are on the crystal's structure and ground state.", "r²SCAN can choose the wrong magnetic order, or give one to a crystal that really has none."], "caution": "Some of these results are doubtful; see the notes after them.", "values": {"neel_temperature_K": 622, "mean_field_temperature_K": 880, "curie_weiss_temperature_K": -822, "model_keeps_the_order": true, "magnon_bandwidth_meV": 164, "fastest_magnon_speed_km_per_s": 72, "slowest_magnon_speed_km_per_s": 44, "mean_spins_with_what_they_induce_μB": {"V": 2.9}, "chief_couplings": [{"pair": "V–V", "distance_Å": 3.68, "neighbours": 4, "spins": "opposed", "J_meV": -26.8}, {"pair": "V–V", "distance_Å": 4.18, "neighbours": 2, "spins": "opposed", "J_meV": -56.4}, {"pair": "V–V", "distance_Å": 5.57, "neighbours": 8, "spins": "parallel", "J_meV": 0.9}]}, "structure": {"cell": {"a": 5.207, "c": 8.353}, "sites": [["Sr", "4b", 0, 0.5, 0.25], ["V", "4c", 0, 0, 0], ["O", "4a", 0, 0, 0.25], ["H", "8h", 0.2385, 0.7385, 0]], "relaxed_in": "r²SCAN", "starting_structure": "a calculated one, made by putting other elements into a structure from the Materials Project or the Crystallography Open Database and relaxing it with the learned potential PET-OMat"}, "ground_state": {"method": "r²SCAN", "program": "dft", "energy_above_hull_meV_per_atom": 5, "magnetic_order": "antiferromagnetic"}, "notes_on_the_results": {"notes": ["They are fitted to E = −Σ J e·e over pairs of unit vectors, so a positive J favours parallel spins. There are 6 couplings, out to 7.4 Å, which take in those of longer bonds. Of the couplings, 3 are too small to tell from none, and taken as none. The fit misses the energies by 2.8 meV per spin, where those energies span 220 meV per spin. So large a misfit could hide weak couplings that matter, so the results are rough.", "All of one atom's couplings add up to: V +227 meV. In such a sum each counts as positive where it favours this order. In the model, parallel spins lie 220 meV per spin above this order, with the structure held.", "In the model this order is stable against every small turn, so no spiral, canting or other order lies lower.", "The remaining notes are on the crystal's structure and ground state.", "Without a U, the gap in r²SCAN of a compound with moments on an open d shell can be several times too narrow."]}, "run_times": {"this_property": ["r²SCAN single point, 12 runs (spin-polarised): from 9 s (10 atoms, 75 k-points) to 26 s (20 atoms, 50 k-points) on 4 vCPUs (Intel Xeon), summing to 3.0 min.", "r²SCAN single point (20 atoms, 50 k-points, spin-polarised): 10 s on 16 vCPUs (Intel Xeon).", "UppASD, classical Heisenberg Monte Carlo temperature scan with the model's ground state and spin waves (2 spins and 14 couplings per cell, supercells of some thousands of spins): 18 s on 16 vCPUs (AMD EPYC).", "Together these used 19 vCPU-minutes."]}}